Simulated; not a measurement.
{"formula": "FeRh5Ir2", "space_group": "I4/mmm", "property": "plasma frequency and Fermi velocity", "method": {"name": "r²SCAN", "program": "The DFT code and BoltzTraP2 26.3.1", "known_error": "In our tests on 28 metals, its plasma frequencies missed the measured ones by 13% in the median and were mostly too high, most of all in the magnets Fe and FeSn, at 1.7 and 2.6 times the measured."}, "notes": ["BoltzTraP2 interpolated the bands from 6132 irreducible k-points. The sums over the Fermi surface are at 300 K, without spin–orbit coupling. The plasma frequency is Drude's, unscreened. All electrons are taken to have one mean free path λ, which isn't calculated. Correlations that make electrons heavier are left out.", "These are the figures of the magnetic order that is given, and can change much with that order.", "The remaining notes are on the crystal's structure and ground state.", "r²SCAN puts the magnetic metals Cr, Fe and Co too low in energy beside many of their compounds, so one that has been made can seem unstable, most of all where that element is among its competing phases.", "A non-collinear magnetic order, of which none was calculated, may be lower.", "r²SCAN can give a metal moments that are too large, or that the real one lacks, and can choose the wrong order."], "caution": "Some of these results are doubtful; see the notes after them.", "structure": {"cell": {"a": 3.798, "c": 15.24}, "sites": [["Fe", "2a", 0, 0, 0], ["Rh", "2b", 0, 0, 0.5], ["Rh", "8g", 0, 0.5, 0.1253], ["Ir", "4e", 0, 0, 0.2508]], "relaxed_in": "r²SCAN", "starting_structure": "a calculated one from the Alexandria database"}, "values": {"plasma_frequency_eV": 4.15, "rms_fermi_velocity_1e5_m_per_s": 3.13, "resistivity_times_mean_free_path_1e-16_ohm_m2": 9.99, "lowest_plasma_frequency_eV": 3.95, "highest_plasma_frequency_eV": 4.24, "resistivity_times_mean_free_path_along_best_axis_1e-16_ohm_m2": 9.78, "resistivity_times_mean_free_path_along_worst_axis_1e-16_ohm_m2": 10.4}, "ground_state": {"method": "r²SCAN", "program": "dft", "energy_above_hull_meV_per_atom": 30, "magnetic_order": "antiferromagnetic", "kind_of_order_is_decided_in_this_method": false}, "notes_on_the_results": {"notes": ["The plasma frequency is 4.24 eV in the ab plane and 3.95 along c, with a root mean square of 4.15. On their own k-mesh, these sums have 0.92 states per eV and atom at the Fermi level.", "The resistivity times λ is 9.78 × 10⁻¹⁶ Ω m² in the ab plane and 10.4 along c, with a harmonic mean of 9.99.", "These figures aren't quite converged: between the two densest k-meshes that were used, the lowest, the middle and the highest plasma frequency differ by 0.06, 0.21 and 0.17 eV, and their root mean square by 4%.", "The remaining notes are on the crystal's structure and ground state.", "The magnetic order is undecided, since the lowest states are too close to rank with confidence."]}, "run_times": {"this_property": ["r²SCAN single point with band energies, 33 runs (16 atoms, 400 k-points, spin-polarised): from 41 s (bands at 341 k-points) to 98 s (bands at 320 k-points) on 16 vCPUs (AMD EPYC), summing to 37 min.", "BoltzTraP2, band interpolation and Boltzmann transport, 4 runs (16 atoms, 30 bands): from 7 s (112 irreducible k-points) to 29 s (2,018 irreducible k-points) on 4 vCPUs (AMD EPYC), summing to 56 s.", "BoltzTraP2, band interpolation and Boltzmann transport (16 atoms, 30 bands, 6,132 irreducible k-points): 1.8 min on 32 vCPUs (AMD EPYC).", "Together these used 11 vCPU-hours."]}}